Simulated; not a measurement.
{"formula": "Ta14W", "space_group": "P4_2/mnm", "property": "orbital make-up of the electronic states", "method": {"name": "r²SCAN, with Löwdin's projections of the states", "program": "our DFT code", "known_error": "In our tests on 61 crystals, our DFT code and VASP agreed within 0.05 eV on a centre and 1 point on a share nine times in ten, but another choice of orbitals often changes a share by 10 to 60% of itself, and typically moves a centre by 0.1 eV, or by 0.3 for an early metal's d and 0.7 for a metal's p."}, "notes": ["Our DFT code projects the states on free atoms' orbitals, made orthogonal by Löwdin's method, and our own script averages over energy, so counts and shares are approximate.", "A shell's centre is the mean energy of the middle 80% of its filled states, over all its element's atoms, and its marks are the means around their 10% and 90% points. Its count includes its share of the bonds, so a formally empty shell has one too.", "Energies are from the Fermi level, and states are counted down to −17 eV. A shell may have gaps between its marks, so its centre is a mean and needn't be a level. Weight in a distant band can pull a mark far out, and the centre too.", "Densities of states are of both spins, and are converged to about 5%, except beside narrow peaks and in dips. Those at the Fermi level are averaged over about 0.1 eV, so beside a steep edge they take in its tail.", "The rest of the states lies in shells that aren't named, such as most elements' outer s, or in no orbital, as between the atoms. Most metals' empty p shells aren't projected on, so their neighbours' counts and shares take in part of that weight.", "These states are calculated without spin–orbit coupling, which would split Ta 5d and W 5d."], "structure": {"cell": {"a": 10.158, "c": 5.315}, "sites": [["Ta", "4f", 0.3961, 0.3961, 0], ["Ta", "8i", 0.0666, 0.7412, 0], ["Ta", "8i", 0.1287, 0.465, 0], ["Ta", "8j", 0.1803, 0.1803, 0.2511], ["W", "2a", 0, 0, 0]], "relaxed_in": "r²SCAN", "starting_structure": "a calculated one from the Open Quantum Materials Database"}, "values": {"filled_shells": {"Ta 5d": {"electrons_per_atom": 4.0, "centre_eV": -1.88, "lower_mark_eV": -4.0, "upper_mark_eV": -0.5}, "W 5d": {"electrons_per_atom": 5.0, "centre_eV": -2.26, "lower_mark_eV": -4.2, "upper_mark_eV": -0.8}}, "states_at_the_fermi_level_per_eV_per_atom": 0.64, "mean_states_per_eV_per_atom_in_ranges_from_the_fermi_level": {"−1.5 to 0 eV": 1.32, "−0.3 to 0 eV": 0.73, "0 to 0.3 eV": 0.73, "0 to 1.5 eV": 0.69}, "shares_at_the_fermi_level_percent": {"Ta 5d": 83, "W 5d": 3, "the rest": 14}, "states_at_the_fermi_level_per_eV_per_atom_of_its_element": {"Ta 5d": 0.56, "W 5d": 0.3}}, "ground_state": {"method": "r²SCAN", "program": "our DFT code", "energy_above_hull_meV_per_atom": 2, "magnetic_order": "none"}, "notes_on_the_results": {"notes": ["Within 1.5 eV of the Fermi level the density of states, per eV and atom and averaged over about 0.1 eV, is highest (2.01) at −1.45 eV. It stays above half of that from −2.18 to −0.38 eV, which reaches beyond those 1.5 eV. Within 1.5 eV of the Fermi level it is lowest (0.44) at +1.30 eV."]}, "run_times": {"this_property": ["Our DFT code, r²SCAN single point with density of states (30 atoms, 112 k-points, 637-point k-mesh for the density of states): 1.9 min on 16 vCPUs (Intel Xeon)."]}}